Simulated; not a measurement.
{"formula": "Nb2MoO8", "space_group": "P1", "property": "point defect", "of": {"defect": "Tm on Nb's site", "site": ["Nb", "1a", 0.3686, 0.1323, 0.2625]}, "method": {"name": "HSE06 supercell at one k-point, with the atoms held where r²SCAN left them after a search in PBEsol, and corrected for its size, with the 4f electrons of Tm held in the core, as many as Tm³⁺ has", "program": "VASP 6.6.1, with our DFT code for the band gap and the permittivities, and pydefect 0.10.1 for the correction", "known_error": "This sort of defect wasn't checked systematically, but donors' levels deeper than 0.1 eV were 0.3 eV from measured ones on average, and anion vacancies' 0.5 eV; any level at which the 4f shell of Tm gains or loses an electron is missing, and so is any charge that needs one."}, "notes": ["VASP then ran HSE06 on six of the defect's structures and on the perfect cell, with the atoms held. Those are the states that were stable in r²SCAN or might become so, and the hybrid hasn't tested any other charge. The valence-band top is the perfect cell's highest level, moved by r²SCAN's step from its k-point to the true top, and the gap of 3.3 eV is HSE06's by our DFT code.", "The 4f electrons of Tm are held in the core, so any band edge, level or trapping that they would bring is left out.", "This Tm has no valence electron left to give once the defect's charge is −2, so at +2 the further holes are on the host's atoms. Only the nearest neighbours are listed, so longer bonds may be left out.", "In such a compound of Mo and Nb, HSE06's gap may be too wide as well as too narrow, and the levels' depths err with it.", "The remaining notes are on the crystal's structure and ground state.", "The gap in r²SCAN is typically 20 to 30% too narrow, by our tests."], "caution": "Some of these results are doubtful; see the notes after them.", "values": {"host_band_gap_eV": 3.29, "stable_charges": null, "transition_levels": [{"charges": "+2/+1", "above_valence_band_eV": 0.52, "below_conduction_band_eV": 2.78}, {"charges": "+1/-2", "above_valence_band_eV": null, "below_conduction_band_eV": null}]}, "structure": {"cell": {"a": 3.855, "b": 3.982, "c": 10.274, "alpha": 89.59, "beta": 79.19, "gamma": 89.85}, "sites": [["Nb", "1a", 0, 0, 0], ["Nb", "1a", 0.3686, 0.1323, 0.2625], ["Mo", "1a", 0.2764, 0.1532, 0.6317], ["O", "1a", 0.1059, 0.0658, 0.8135], ["O", "1a", 0.238, 0.5828, 0.6315], ["O", "1a", 0.2877, 0.0742, 0.4492], ["O", "1a", 0.3681, 0.5784, 0.2603], ["O", "1a", 0.4761, 0.0607, 0.0486], ["O", "1a", 0.7226, 0.0939, 0.6315], ["O", "1a", 0.8936, 0.072, 0.2135], ["O", "1a", 0.9983, 0.5542, 0.0014]], "relaxed_in": "r²SCAN", "starting_structure": "a calculated one from the Alexandria database"}, "ground_state": {"method": "r²SCAN", "program": "our DFT code", "energy_above_hull_meV_per_atom": 14, "magnetic_order": "none"}, "notes_on_the_results": {"notes": ["Charges from +2 to −2 were calculated, in a supercell of 88 atoms whose images lie 11.1 Å apart. There, at one mean-value k-point, away from Γ, VASP relaxed 20 defect structures with PBEsol, and then, with r²SCAN, the best at each charge that the defect held. A relaxation stops, often at its first step in the second functional, once it is predicted to gain under 4 meV more in the first or 8 meV in the second, and that gain is counted. One that runs out of steps may have up to 50 meV left. The size correction (after Kumagai and Oba) uses a static permittivity of 11 to 36 by axis. Of two sites it is on the one that is lowest at a charge of −2, by 0.10 eV in PBEsol. Its other charges were started only there, and on another site its levels may differ.", "The study in r²SCAN has these doubts. The closed shell at a charge of 0 came out unstable beside a stable open one, from whose structure it wasn't started. So a lower form or spin of it may have been missed, and its energy and levels aren't settled. That charge may be the lowest in mid-gap, so the energy there isn't settled. The hybrid ran only on its structures, so a level beside a charge of 0 isn't settled here either.", "As the Fermi level rises through the gap, the defect's charge seems to go from +2 to +1, then −2. (+2/+1) lies 0.52 eV above the valence-band top and 2.78 eV below the conduction-band bottom. (+1/−2) isn't settled, and came out 1.45 eV above the valence-band top and 1.84 eV below the conduction-band bottom. It takes more than one electron at once (negative U), and there the charge 0 lies 0.33 eV higher and −1 lies 0.18 eV higher.", "Counting from the valence-band top, the study from r²SCAN's energies, in the same gap, has (+2/+1) at 0.72 eV; (+1/−2) at 1.40 eV. Not all of that study's levels are settled.", "At a charge of −2, it has 6 O at 2.07 to 2.30 Å, where Nb had 6 O at 1.78 to 2.21 Å. At a charge of +1, with one unpaired electron and 88% of the atoms' spin on two O, it has 6 O at 2.03 to 2.31 Å, where Nb had 6 O at 1.78 to 2.21 Å, and lies 0.4 Å off the site, and one O atom has moved 1.6 Å off its site, and two O have formed a bond of 1.35 Å. At a charge of +2, it has 5 O at 2.03 to 2.23 Å, where Nb had 6 O at 1.78 to 2.21 Å (of which 1 O is now 2.89 Å away), and lies 0.4 Å off the site, and one O atom has moved 1.7 Å off its site, and two O have formed a bond of 1.43 Å.", "At a charge of +1, HSE06 leaves a force of 1.3 eV/Å, net of any in the perfect cell, on an atom, so that state might gain up to some tenths of an eV by relaxing."]}, "run_times": {"this_property": ["Our DFT code, r²SCAN single point (11 atoms, 60 k-points): 9 s on 4 vCPUs (AMD EPYC).", "Our DFT code, HSE06 single point with band energies (11 atoms, 60 k-points, bands at 4 k-points): 82 s on 16 vCPUs (AMD EPYC).", "Our DFT code, r²SCAN single point with band energies (11 atoms, 128 k-points, bands at 4 k-points): 18 s on 4 vCPUs (AMD EPYC).", "Our DFT code, r²SCAN DFPT Γ-point phonons, permittivity and Born charges with their ground state (11 atoms, 112 k-points, further k-points of its own for the field's response): 43 s on 16 vCPUs (AMD EPYC).", "pydefect, finite-size charge corrections, 35 runs: 2 to 6 s each on 4 vCPUs, summing to 1.9 min.", "Its runs, timed or not, include those on the perfect crystal, and the semilocal search for the defect's structures."]}}